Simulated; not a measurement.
{"material": "AlN with Zn on 16.7% of the cation sites and Zr on 16.7% of the cation sites, as a (0001) film at -3% biaxial strain", "wanted": "its permittivity, stiffness and piezoelectric constants", "series": ["AlN with 8 X on cation sites and 8 Zr on cation sites, in a cell of 48 formula units, as a film at -3% strain: the element X changes", "AlN with 8 Zn on cation sites and 8 X on cation sites, in a cell of 48 formula units, as a film at -3% strain: the element X changes", "AlN with n Zn on cation sites and n Zr on cation sites, in a cell of 48 formula units, as a film at -3% strain: the number n changes", "AlN with 8 Zn on cation sites and 8 Zr on cation sites, in a cell of 48 formula units, as a film: the strain changes"], "method": "Plane-wave PAW DFT in our DFT code, at 0 K, in a neutral periodic cell of 48 formula units, Al32Zn8Zr8N48, with a smooth cutoff centred at 570 eV (510 in HSE06). Structures were searched with the learned potential PET-MAD, and relaxed on the forces of r²SCAN+rVV10. The cations are in one fixed quasi-random arrangement. The film is a bulk cell with no surfaces, whose plane is held at this strain from the same composition's stress-free wurtzite phase (positive is tensile). Its height is free. Values in r²SCAN, PBEsol and LDA are each relaxed again in that functional, on its own lattice. Gaps are between the last filled and the first empty level on four k-points that include Γ, after a search for lower electronic states, and HSE06's are on the r²SCAN+rVV10 structures. Optical permittivities and Born charges are by perturbation theory, on k-points that our DFT code refines. The ions' harmonic response, the stiffness and the Berry phases are by finite differences on the k-point (¼, ¼, ¼).", "definitions": "Permittivities are relative and at fixed strain, stiffnesses are at fixed field, and piezoelectric constants are the proper ones. All are those of one domain, with no part from moving walls, hopping defects or a change of phase. Axis 3 is c, from a cation to the anion that it bonds along c, and the tensors are averaged about it. d33f = e33/C33 and e31f = e31 − e33·C13/C33 are a clamped film's, kt² = e33²/(e33² + ε₀·ε33·C33), and the sound speed is the longitudinal one at open circuit. Stiffnesses are the slopes of the stress in the strained state, and C13 is that of σ3. The effective polar frequency is that at which one vibration with all the Born charges' strength would give the ions' part of the permittivity. The shifts are means along axis 3, for a field or a strain along it, and linearity is tested only there. Coordinations are Hoppe's effective ones.", "known_errors": ["Mean errors of r²SCAN+rVV10 against measurements at room temperature, with marks that were set beforehand: undoped wurtzites' stiffness, 5% on 15 values (mark 10%); undoped wurtzites' piezoelectric constants, 17% on 6 values (mark 20%); undoped wurtzites' static permittivity, 8% on 5 values (mark 15%); AlScN's stiffness, 5% on 14 values (mark 10%) and 8% on 6 changes with doping (mark 50%); AlScN's piezoelectric constants e, 10% on 11 values (mark 20%) and 22% on 2 changes with doping (mark 50%); AlScN's piezoelectric constants d, 13% on 7 values (mark 30%); d33 in wurtzite alloys other than AlScN, 57% on 4 values (mark 30%), which misses; their gain in d33, 37% on 6 changes with doping (mark 50%); AlN alloys' coupling, 36% on 7 values (mark 30%) and 65% on 2 changes with doping (mark 50%), which misses; AlN alloys' sound speed, 6% on 5 values (mark 7%) and 20% on 3 changes with doping (mark 50%); AlN alloys' static permittivity, 19% on 8 values (mark 20%); wurtzites' optical permittivity, 12% on 11 values (mark 10%) and 37% on 5 changes with doping (mark 50%), which misses.", "For AlN and its alloys alone, the sizes were off by these amounts: static permittivity −35 to +15% (9 values); constants e −13 to +24% (14 values); constants d −22 to +28% (9 values); coupling −4 to +94% (7 values); stiffness −16 to +14% (19 values); optical permittivity −6 to −3% (3 values).", "Most alloys' measured values are films' or resonators', and laboratories differ by up to about half, so that error may not all be the method's. Strained films, GaN's piezoelectric constants and hosts other than AlN, GaN and ZnO weren't checked against measurements.", "Against denser k-meshes, in three alloys, the semilocal permittivities, stiffnesses and e33 moved by 0.2% at most, and the shears' e by under 2%.", "In 8 polar cells VASP, along our DFT code's patterns of shifts, differed on average by 12.6% in the ions' part of ε33, 1.2% in e33 and 0.3% in C33.", "In 12 nitride alloys, the standard deviation between two or three quasi-random arrangements was 0 to 8% in e33, 1 to 12% in d33f and 0 to 5% in ε33."], "phases": {"wurtzite": {"static_permittivity_33": {"r²SCAN+rVV10": 12.62, "r²SCAN": 12.68, "PBEsol": 13.56, "LDA": 13.28}, "static_permittivity_11": {"r²SCAN+rVV10": 9.99, "r²SCAN": 9.95, "PBEsol": 10.65, "LDA": 10.51}, "optical_permittivity_33": {"r²SCAN+rVV10": 5.47, "r²SCAN": 5.44, "PBEsol": 6.03, "LDA": 5.96}, "optical_permittivity_11": {"r²SCAN+rVV10": 5.26, "r²SCAN": 5.22, "PBEsol": 5.78, "LDA": 5.72}, "e33_C_per_m2": {"r²SCAN+rVV10": 1.4, "r²SCAN": 1.34, "PBEsol": 1.5, "LDA": 1.55}, "e31_C_per_m2": {"r²SCAN+rVV10": -0.81, "r²SCAN": -0.79, "PBEsol": -0.81, "LDA": -0.85}, "e15_C_per_m2": {"r²SCAN+rVV10": -0.6, "r²SCAN": -0.57, "PBEsol": -0.61, "LDA": -0.65}, "d33f_pm_per_V": {"r²SCAN+rVV10": 4.11, "r²SCAN": 4.0, "PBEsol": 4.76, "LDA": 4.65}, "e31f_C_per_m2": {"r²SCAN+rVV10": -1.34, "r²SCAN": -1.29, "PBEsol": -1.41, "LDA": -1.48}, "thickness_coupling_kt2_percent": {"r²SCAN+rVV10": 4.9, "r²SCAN": 4.6, "PBEsol": 5.6, "LDA": 5.8}, "C33_GPa": {"r²SCAN+rVV10": 340, "r²SCAN": 336, "PBEsol": 315, "LDA": 334}, "C11_GPa": {"r²SCAN+rVV10": 339, "r²SCAN": 340, "PBEsol": 317, "LDA": 330}, "C12_GPa": {"r²SCAN+rVV10": 167, "r²SCAN": 165, "PBEsol": 160, "LDA": 168}, "C13_GPa": {"r²SCAN+rVV10": 129, "r²SCAN": 126, "PBEsol": 126, "LDA": 136}, "C44_GPa": {"r²SCAN+rVV10": 74, "r²SCAN": 75, "PBEsol": 67, "LDA": 70}, "sound_speed_along_c_km_per_s": {"r²SCAN+rVV10": 9.01, "r²SCAN": 8.97, "PBEsol": 8.73, "LDA": 8.89}, "gap_eV": {"r²SCAN+rVV10": 2.04, "r²SCAN": 2.06, "PBEsol": 1.7, "LDA": 1.67, "HSE06": 2.81}, "lattice_constants_A": {"r²SCAN+rVV10": [3.124, 5.192], "r²SCAN": [3.128, 5.2], "PBEsol": [3.128, 5.196], "LDA": [3.104, 5.152]}, "what_explains_them_in_r²SCAN+rVV10": {"c_over_a": 1.662, "mean_u": 0.3756, "least_and_most_buckling_of_a_column_A": [0.44, 0.74], "volume_per_cation_site_A3": 21.94, "density_g_per_cm3": 4.397, "by_element": {"Al": {"coordination": 4.0, "bond_A": 1.876, "bader_charge_e": 2.5, "born_charge_11_33_e": [2.64, 2.74], "shift_against_N_pm_per_MV_per_cm": 0.22, "shift_against_N_pm_per_percent_of_strain": 0.66}, "Zn": {"coordination": 3.9, "bond_A": 2.01, "bader_charge_e": 1.08, "born_charge_11_33_e": [1.75, 1.94], "shift_against_N_pm_per_MV_per_cm": 0.28, "shift_against_N_pm_per_percent_of_strain": 0.78}, "Zr": {"coordination": 3.9, "bond_A": 2.042, "bader_charge_e": 2.27, "born_charge_11_33_e": [4.02, 4.21], "shift_against_N_pm_per_MV_per_cm": 0.49, "shift_against_N_pm_per_percent_of_strain": 2.29}, "N": {"coordination": 3.8, "bond_A": 1.914, "bader_charge_e": -2.22, "born_charge_11_33_e": [-2.72, -2.85]}}, "mean_stress_in_the_plane_GPa": -11.3, "effective_polar_frequency_11_33_per_cm": [597, 507], "ions'_part_of_the_permittivity_33": {"linear": 7.16, "between fields of ±1 MV/cm": 7.14}, "with_the_ions_clamped": {"e33_C_per_m2": -0.8, "C33_GPa": 459}, "ions'_part_of_e33_C_per_m2": {"linear": 2.19, "between strains of ±0.5%": 2.2}}}}, "changes": {"from": "AlN with Zn on 16.7% of the cation sites and Zr on 16.7% of the cation sites, as a (0001) film at 0% biaxial strain", "the wurtzite phase's static permittivity along c": {"r²SCAN+rVV10": -1.18, "r²SCAN": -1.22, "PBEsol": -1.35, "LDA": -1.25, "methods_agree_on_the_sign": "yes"}, "the wurtzite phase's e33, in C/m²": {"r²SCAN+rVV10": -0.69, "r²SCAN": -0.67, "PBEsol": -0.72, "LDA": -0.78, "methods_agree_on_the_sign": "yes"}, "the wurtzite phase's d33 with its plane clamped, in pm/V": {"r²SCAN+rVV10": -3.74, "r²SCAN": -3.56, "PBEsol": -4.42, "LDA": -4.53, "methods_agree_on_the_sign": "yes"}, "the wurtzite phase's thickness coupling kt², in %": {"r²SCAN+rVV10": -6.9, "r²SCAN": -6.4, "PBEsol": -7.8, "LDA": -8.4, "methods_agree_on_the_sign": "yes"}, "the wurtzite phase's C33, in GPa": {"r²SCAN+rVV10": 74, "r²SCAN": 70, "PBEsol": 73, "LDA": 81, "methods_agree_on_the_sign": "yes"}}, "r²SCAN+rVV10_structure_of_the_wurtzite_phase": {"cell_A": [[9.372, 0.0, 0.0], [0.0, 10.821, 0.0], [0.0, 0.0, 10.383]], "fractional_positions": {"Al": "0.9919 0.0103 0.9976; 0.1657 0.2416 0.9983; 0.0029 0.1624 0.2468; 0.9948 0.0076 0.4994; 0.1620 0.2467 0.5021; 0.9989 0.1682 0.7478; 0.1656 0.4094 0.7490; 0.9998 0.6758 0.2644; 0.1625 0.9293 0.2485; 0.9987 0.4995 0.5162; 0.9868 0.6660 0.7488; 0.1631 0.9345 0.7529; 0.3291 0.1664 0.2542; 0.5029 0.4042 0.2487; 0.5071 0.2435 0.4976; 0.3363 0.4912 0.9988; 0.5045 0.7547 0.9887; 0.5014 0.9279 0.2535; 0.5128 0.7574 0.5070; 0.4984 0.9167 0.7453; 0.8299 0.2400 0.9898; 0.6687 0.1571 0.2542; 0.6692 0.9982 0.4988; 0.8344 0.2450 0.5072; 0.6670 0.1608 0.7388; 0.8264 0.4116 0.7457; 0.6596 0.5004 0.9884; 0.8361 0.9249 0.2539; 0.6731 0.4996 0.5130; 0.8345 0.7559 0.5074; 0.6661 0.6684 0.7506; 0.8331 0.9200 0.7486", "Zn": "0.1670 0.4061 0.2565; 0.3409 0.9990 0.0042; 0.3405 0.0092 0.4974; 0.3328 0.1617 0.7389; 0.5019 0.4103 0.7481; 0.3395 0.6684 0.7609; 0.6679 0.9904 0.9982; 0.8212 0.7606 0.0005", "Zr": "0.9969 0.4923 0.9972; 0.1538 0.7644 0.9794; 0.1781 0.7664 0.5208; 0.5018 0.2386 0.9946; 0.3306 0.6676 0.2288; 0.3403 0.4909 0.5034; 0.8349 0.4072 0.2601; 0.6690 0.6715 0.2491", "N": "0.9970 0.0028 0.1838; 0.1637 0.2394 0.1813; 0.9962 0.1699 0.4318; 0.1525 0.4149 0.4486; 0.9967 0.0053 0.6816; 0.1533 0.2527 0.6811; 0.9982 0.1732 0.9334; 0.1775 0.4074 0.9339; 0.9980 0.5153 0.1977; 0.1493 0.7627 0.1894; 0.0003 0.6656 0.4497; 0.1518 0.9262 0.4288; 0.9970 0.4987 0.6994; 0.1519 0.7593 0.7213; 0.9834 0.6601 0.9271; 0.1562 0.9407 0.9316; 0.3329 0.0013 0.2028; 0.5042 0.2409 0.1999; 0.3321 0.1861 0.4335; 0.5263 0.4108 0.4297; 0.3305 0.9835 0.6838; 0.5107 0.2431 0.6748; 0.3224 0.1677 0.9338; 0.4984 0.4201 0.9424; 0.3433 0.4849 0.1851; 0.5036 0.7682 0.1748; 0.3498 0.6735 0.4332; 0.5142 0.9113 0.4322; 0.3211 0.4990 0.6935; 0.5081 0.7513 0.6845; 0.3369 0.6605 0.9709; 0.4983 0.9079 0.9239; 0.6696 0.9982 0.1972; 0.8330 0.2366 0.1777; 0.6745 0.1642 0.4363; 0.8367 0.4155 0.4582; 0.6678 0.9965 0.6807; 0.8333 0.2480 0.6868; 0.6780 0.1613 0.9188; 0.8167 0.4062 0.9333; 0.6612 0.4920 0.1769; 0.8450 0.7599 0.2007; 0.6738 0.6644 0.4489; 0.8366 0.9172 0.4393; 0.6754 0.5066 0.6894; 0.8309 0.7532 0.6876; 0.6584 0.6615 0.9352; 0.8471 0.9220 0.9268"}}, "run_times": ["one phase's search with PET-MAD, and its r²SCAN+rVV10 relaxations in our DFT code, 2 runs (96 atoms): 192 to 258 s each on 8 vCPUs (AMD EPYC).", "one phase's r²SCAN+rVV10 relaxations in our DFT code as a clamped film, with starts and steps from PET-MAD (96 atoms): 292 s on 8 vCPUs (Intel Xeon).", "r²SCAN+rVV10 relaxations and responses to fields and strains, for 1 phase, in our DFT code (96 atoms): 745 s on 16 vCPUs (AMD EPYC).", "the phases relaxed again in r²SCAN, in our DFT code, with steps from PET-MAD (96 atoms): 105 s on 8 vCPUs (AMD EPYC).", "r²SCAN relaxations and responses to fields and strains, for 1 phase, in our DFT code (96 atoms): 1,496 s on 16 vCPUs (Intel Xeon).", "the phases relaxed again in PBEsol, in our DFT code, with steps from PET-MAD (96 atoms): 85 s on 8 vCPUs (AMD EPYC).", "PBEsol relaxations and responses to fields and strains, for 1 phase, in our DFT code (96 atoms): 585 s on 16 vCPUs (Intel Xeon).", "the phases relaxed again in LDA, in our DFT code, with steps from PET-MAD (96 atoms): 95 s on 8 vCPUs (AMD EPYC).", "LDA relaxations and responses to fields and strains, for 1 phase, in our DFT code (96 atoms): 643 s on 16 vCPUs (Intel Xeon).", "HSE06 single points in our DFT code, with a search for lower electronic states (96 atoms): 11 s on one H100."]}